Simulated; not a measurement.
{"formula": "CrVO4", "space_group": "P2/c", "property": "Bader charges", "method": {"name": "r²SCAN+U (U = 1 eV on Cr and 1 eV on V), with Bader's analysis of the density", "program": "our DFT code", "known_error": "In our tests on over 100 crystals, our DFT code's and VASP's mean charges of an element differed by 0.01 e in the median, and by about 0.3 e at most, in perchlorates, where our DFT code's match a calculation with all the electrons."}, "notes": ["A Bader charge is not an oxidation state: in a salt it's usually smaller, and in an alloy it also counts how the atoms share the space.", "Our own script averages the atoms' charges, and gives any maximum of the density on a bond between two like atoms of a non-metal or metalloid to those atoms.", "The remaining notes are on the crystal's structure and ground state.", "In our tests on oxides, the gap in r²SCAN with a U missed measured ones by 0.5 eV on average, and was about as often too wide as too narrow.", "r²SCAN+U can choose the wrong magnetic order, or give one to a crystal that really has none."], "values": {"mean_charges_e": {"Cr": 1.94, "V": 2.4, "O": -1.08}, "mean_basin_volumes_Å3": {"Cr": 7.5, "V": 6.2, "O": 11.0}}, "structure": {"cell": {"a": 4.419, "b": 5.454, "c": 4.787, "beta": 89.85}, "sites": [["Cr", "2e", 0, 0.154, 0.25], ["V", "2f", 0.5, 0.6702, 0.25], ["O", "4g", 0.2406, 0.1235, 0.593], ["O", "4g", 0.277, 0.3857, 0.0703]], "relaxed_in": "r²SCAN+U (U = 1 eV on Cr and 1 eV on V)", "starting_structure": "a calculated one from the Alexandria database"}, "ground_state": {"method": "r²SCAN+U", "program": "our DFT code", "energy_above_hull_meV_per_atom": 46, "magnetic_order": "antiferromagnetic"}, "notes_on_the_results": {"notes": ["The remaining notes are on the crystal's structure and ground state.", "The crystal lies 46 meV per atom above another structure of this formula, a measured one (COD 1537316) in space group Cmcm."]}, "run_times": {"this_property": ["Our DFT code, r²SCAN+U single point with Bader charges (24 atoms, 192 k-points, spin-polarised): 35 s on 16 vCPUs (Intel Xeon)."]}}